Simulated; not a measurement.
{"formula": "V4GeC2As", "space_group": "P-6m2", "property": "surface energy and work function", "of": {"face": "(1 0 -1 1)", "terminations": ["V, with C at 1.09 Å beneath it as cut", "As, with V at 0.46 Å and C at 1.09 Å beneath it as cut"]}, "method": {"name": "r²SCAN on a slab", "program": "dft", "known_error": "In our r²SCAN tests, work functions were 0.2 eV too low on average and up to 0.7 (37 faces of 16 crystals), and five elements' mean surface energies within 21% of measurement; compounds' are untested."}, "notes": ["The surface stress is rough: in our test on one face of a metal, it went from 0.8 to 1.9 N/m with the mesh and the thickness.", "The cut isn't flat, but goes round some atoms.", "The cut breaks 32.9 V–V (2.74 to 3.05 Å), 11.0 V–C (2.04 to 2.06 Å), 8.2 V–Ge (2.61 Å) and 5.5 V–As (2.52 Å) bonds per nm², for the two new faces together.", "The slab's two sides differ, so its energy and stress are their means, and any pair of numbers is in the order of the terminations.", "The slab is bare and stoichiometric. A learned potential (PET-OMat) chose its cut and starting positions, from which r²SCAN relaxed it, with its middle held. A reconstruction may have been missed, and no other thickness was tried."], "values": {"mean_surface_energy_J_per_m2": 1.94, "work_function_eV": [3.59, 4.68], "mean_tensile_surface_stress_averaged_over_directions_N_per_m": 3.1, "outer_atoms_move_out_from_slab_middle_A": [{"V": -0.32}, {"As": 0.3}]}, "structure": {"cell": {"a": 3.054, "c": 11.658}, "sites": [["V", "2g", 0, 0, 0.3454], ["V", "2h", "1/3", "2/3", 0.1656], ["Ge", "1a", 0, 0, 0], ["C", "2i", "2/3", "1/3", 0.2541], ["As", "1d", "1/3", "2/3", 0.5]], "relaxed_in": "r²SCAN", "starting_structure": "a calculated one from the Open Quantum Materials Database", "slab": {"atoms": 32, "thickness_A": 10.3, "surface_cell": {"a": 3.05, "b": 12.05, "gamma": 82.7}}}, "ground_state": {"method": "r²SCAN", "program": "dft", "energy_above_hull_meV_per_atom": 22, "magnetic_order": "none"}, "run_times": {"this_property": ["The learned potential PET-OMat, first guess at the structure, which DFT may not use (8 atoms): 11 s on 4 vCPUs (AMD EPYC).", "The learned potential PET-OMat, screening and relaxations of candidate slabs, 3 runs (at most 112 atoms): from 61 s (1 face) to 3.1 min (13 faces) on 16 vCPUs, summing to 5.3 min.", "r²SCAN relaxation in a fixed cell (8 atoms, 144 k-points, cell with vacuum, 4 steps): 14 s on 4 vCPUs (Intel Xeon).", "r²SCAN relaxation in a fixed cell, 3 runs (cell with vacuum): from 27 s (16 atoms, 84 k-points, 4 steps) to 1.9 min (32 atoms, 36 k-points, 6 steps) on 16 vCPUs, summing to 2.9 min.", "r²SCAN single point, 4 runs (8 atoms): from 19 s (324 k-points, cell with vacuum) to 2.3 min (2,340 k-points) on 4 vCPUs (Intel Xeon), summing to 4.8 min.", "r²SCAN single point, 4 runs: from 22 s to 1.8 min (both of those: 32 atoms, 90 k-points, cell with vacuum) on 16 vCPUs, summing to 3.2 min.", "Together these used 3.4 vCPU-hours.", "These runs were for 4 cuts of its faces together."]}}